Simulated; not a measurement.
{"material": "amorphous Sb₂₂Ge₂₀Se₅₈", "family": "selector and phase-change alloys", "design": {"base": "Se", "second": "Ge", "second_percent": 20, "third": "Sb", "third_percent": 22, "fourth": null, "fourth_percent": 0}, "nominal_atomic_percent": {"Ge": 20.0, "Sb": 22.0, "Se": 58.0}, "method": "One cell of this glass, which learned potentials quenched from the melt and DFT then relaxed. One cell's values scatter about the glass's. The melts were cooled under a load, which was chosen to bring six trial glasses near their measured densities. So fast a quench leaves more disorder than a real glass has, and the composition may really crystallise or unmix. VASP then calculated the cells in r²SCAN+rVV10 at one k-point, without spin. A learned potential proposes how the ions follow a strain or a field, and directions in which it slides are pinned. That can leave one cell's modulus a fifth too high. The moduli are Voigt's averages, an upper bound. Neighbours are counted within 0.4 Å of the sum of their covalent radii but not across four-membered rings, and their means are over the atoms. The mean bond length averages each kind of bond's median. The formation energy is from the elements' crystals and molecules, with no correction. The electrons' responses are plain r²SCAN's. The spectrum is of independent electrons on a finer mesh, with the empty bands raised by HSE06's shift. Tauc's line is fitted where α is 100,000 to 400,000 per cm. The index is at 1550 nm, from that spectrum alone. The index leaves out the defects' absorption, below the Tauc gap or under 0.25 eV in r²SCAN. A nearly gapless cell's index can be a fifth from the others'.", "check_against_measurements": {"summary": "Against measurements on chalcogenide films and glasses, this method's mean error, and its root-mean-square error in a change, were: density 3% low and 4% (32 cases, and 1 with no value); Young's modulus 14% low and 20% (32 cases); index 7% high and 11% (18 cases); dielectric constant κ 4% high and 24% (8 cases, and 2 with no value); Tauc gap 22% low and 29% (27 cases). Over amorphous materials of all sorts, they were 1% high and 2% for 50 bond lengths, and 1% high and 13% for 53 coordination numbers. Between like materials the Tauc gap did no better than predicting no change. There were too few cases to judge dielectric constant κ. No formation energy or thermal conductivity was compared.", "properties": {"density": {"bar": "met", "least_change_taken_as_resolved": "10%"}, "Young's modulus": {"bar": "missed, with an error in a change of 20%, against a bar of 13% and 44% for predicting no change", "least_change_taken_as_resolved": "22%"}, "refractive index": {"bar": "missed, with an error in a change of 11%, against a bar of 3.5% and 22% for predicting no change", "least_change_taken_as_resolved": "13%"}, "mean bond length": {"bar": "missed, with an error in a change of 2.7% among films, against a bar of 2% and 22% for predicting no change", "least_change_taken_as_resolved": "4%"}, "mean coordination number": {"bar": "missed, with an error in a change of 13% (15% among films), against a bar of 10% and 69% for predicting no change", "least_change_taken_as_resolved": "17%"}}, "failed": {"Tauc gap, between like materials": "an error in a change of 29%, against a bar of 9% and 24% for predicting no change"}}, "atoms_in_the_cell": {"Ge": 20, "Sb": 22, "Se": 58}, "density_g_per_cm3": 4.823, "youngs_modulus_gpa": 19.017, "mean_coordination": 2.68, "mean_bond_length_angstrom": 2.535, "formation_energy_ev_per_atom": -0.171, "static_dielectric_constant": 18.522, "refractive_index": 3.174, "tauc_gap_ev": 1.075, "bulk_modulus_gpa": 16.209, "shear_modulus_gpa": 7.289, "electronic_dielectric_constant": 9.276, "hse06_gap_between_levels_at_gamma_ev": 1.141, "failures": [], "structure_from_the_learned_potential": {"cubic_cell_side_angstrom": 14.314, "positions_angstrom": {"Ge": [[7.801, 8.327, 2.519], [10.097, 3.414, 0.799], [5.412, 7.614, 5.625], [11.9, 13.479, 13.651], [12.526, 12.921, 11.324], [9.595, 1.909, 13.077], [3.026, 2.18, 2.019], [3.07, 0.829, 7.139], [3.879, 9.128, 3.467], [9.326, 8.264, 5.469], [0.69, 8.771, 1.956], [9.995, 2.282, 4.574], [11.475, 9.406, 11.496], [5.436, 10.495, 1.879], [1.957, 11.374, 0.762], [7.962, 4.431, 11.155], [9.032, 14.048, 2.543], [13.791, 6.203, 7.268], [1.853, 7.397, 4.663], [0.578, 5.121, 10.523]], "Sb": [[8.129, 4.768, 2.096], [6.707, 4.618, 7.955], [11.86, 9.468, 4.601], [11.345, 12.68, 6.628], [10.398, 14.124, 10.159], [0.026, 10.064, 6.151], [2.497, 11.74, 11.01], [11.116, 12.03, 3.165], [3.65, 3.966, 11.281], [5.449, 14.044, 1.035], [11.313, 5.961, 12.471], [1.142, 5.133, 13.921], [0.164, 1.244, 8.787], [6.006, 1.412, 5.578], [4.657, 13.785, 11.039], [3.936, 9.175, 8.624], [5.537, 3.628, 0.385], [12.29, 5.057, 4.416], [14.173, 0.178, 1.797], [6.37, 13.4, 8.769], [9.091, 8.596, 9.321], [6.429, 9.895, 11.418]], "Se": [[0.78, 9.582, 14.055], [9.512, 13.866, 13.589], [4.768, 13.45, 6.585], [2.017, 6.832, 2.149], [6.255, 10.426, 8.833], [8.984, 0.209, 5.084], [0.295, 14.015, 10.893], [12.819, 13.417, 4.592], [13.43, 10.715, 11.342], [12.883, 1.263, 14.169], [11.648, 6.662, 6.374], [1.401, 13.5, 14.228], [12.036, 4.769, 0.444], [5.91, 5.471, 10.418], [11.2, 2.061, 11.268], [3.7, 2.692, 5.878], [6.633, 12.336, 12.14], [0.031, 6.794, 12.12], [2.917, 1.374, 9.421], [2.62, 5.478, 9.416], [9.64, 6.897, 2.135], [11.511, 7.718, 9.827], [4.244, 4.119, 2.597], [0.948, 14.228, 6.681], [6.615, 12.46, 2.768], [12.827, 8.106, 2.622], [8.238, 9.99, 4.077], [3.584, 5.77, 13.221], [0.612, 8.152, 7.945], [9.579, 10.713, 10.886], [7.109, 1.74, 1.586], [12.397, 11.729, 0.921], [7.458, 2.234, 11.949], [3.815, 9.365, 11.381], [3.762, 0.165, 3.005], [11.287, 8.317, 13.582], [0.488, 5.086, 5.362], [6.911, 1.726, 8.014], [2.454, 11.285, 8.44], [10.959, 1.787, 2.424], [9.598, 9.967, 7.213], [7.11, 7.206, 7.171], [9.089, 4.621, 9.052], [4.804, 9.906, 5.709], [3.598, 6.141, 5.871], [3.621, 1.942, 13.996], [0.915, 3.229, 11.938], [11.883, 2.923, 5.86], [11.702, 0.6, 8.031], [13.193, 4.634, 8.972], [6.961, 9.238, 0.524], [13.085, 11.373, 7.986], [8.64, 5.806, 12.932], [1.616, 10.773, 3.085], [4.191, 11.331, 0.012], [0.759, 2.628, 2.315], [8.434, 4.078, 4.639], [5.932, 7.034, 3.343]]}}, "structure_relaxed_by_dft": {"cubic_cell_side_angstrom": 14.421, "positions_angstrom": {"Ge": [[7.738, 8.568, 2.491], [10.125, 3.653, 0.809], [5.169, 7.338, 5.407], [11.93, 13.742, 13.803], [12.611, 13.24, 11.471], [9.685, 2.118, 13.2], [3.252, 2.375, 1.766], [3.295, 0.68, 7.383], [3.968, 9.238, 3.006], [9.498, 8.295, 5.377], [0.637, 9.007, 2.127], [9.746, 2.293, 4.676], [11.494, 9.508, 11.537], [5.638, 10.992, 1.941], [2.001, 11.585, 0.826], [8.013, 4.576, 11.057], [9.156, 14.128, 2.509], [13.738, 6.117, 7.439], [1.592, 7.199, 4.963], [0.642, 5.1, 10.617]], "Sb": [[8.358, 4.938, 2.346], [6.721, 4.422, 7.756], [11.854, 9.758, 4.852], [11.529, 12.367, 6.357], [10.622, 0.137, 10.176], [0.068, 9.832, 6.21], [2.678, 11.794, 11.312], [11.002, 12.01, 2.871], [3.885, 4.105, 11.434], [5.583, 0.069, 0.808], [11.511, 6.032, 12.468], [1.209, 5.303, 13.954], [0.178, 1.244, 8.879], [6.323, 1.074, 5.638], [4.842, 13.803, 11.168], [3.899, 8.972, 9.122], [6.108, 4.081, 0.569], [12.077, 5.111, 4.582], [0.13, 0.338, 1.925], [6.471, 13.285, 8.818], [9.141, 8.404, 9.334], [6.597, 9.818, 11.683]], "Se": [[0.931, 9.677, 14.288], [9.55, 14.172, 13.651], [4.715, 13.196, 6.887], [2.028, 7.099, 2.45], [6.26, 10.144, 9.069], [9.209, 0.022, 5.067], [0.367, 14.067, 10.953], [12.74, 13.397, 4.246], [13.33, 10.966, 11.38], [12.912, 1.339, 0.184], [11.595, 6.677, 6.625], [1.181, 13.58, 14.277], [12.09, 4.979, 0.447], [5.947, 5.601, 10.416], [11.41, 2.269, 11.497], [4.087, 2.459, 6.066], [6.729, 12.251, 12.396], [0.114, 6.899, 12.075], [3.179, 1.225, 9.66], [2.658, 5.344, 9.437], [9.557, 7.218, 1.886], [11.671, 7.824, 9.872], [4.441, 4.239, 2.581], [1.094, 0.037, 6.761], [6.827, 12.971, 2.78], [12.907, 8.383, 2.752], [8.037, 9.994, 4.318], [3.636, 5.958, 13.273], [0.593, 7.968, 8.095], [9.472, 10.585, 10.82], [7.307, 1.96, 1.564], [12.269, 11.762, 0.64], [7.59, 2.402, 11.983], [3.861, 9.407, 11.78], [3.855, 0.312, 2.777], [11.469, 8.386, 13.602], [0.192, 4.934, 5.478], [7.26, 1.32, 8.101], [2.385, 11.041, 8.812], [10.989, 2.163, 2.561], [9.599, 9.874, 7.292], [6.987, 6.968, 6.849], [9.087, 4.605, 8.917], [4.14, 9.459, 5.509], [3.468, 5.767, 5.726], [3.889, 2.0, 13.954], [0.978, 3.326, 12.181], [11.451, 3.1, 6.099], [12.084, 0.58, 8.121], [13.244, 4.588, 9.193], [7.213, 9.778, 0.552], [13.483, 11.58, 7.813], [8.821, 6.044, 12.695], [1.621, 11.034, 3.156], [4.235, 11.692, 0.039], [0.968, 2.857, 2.061], [7.617, 3.475, 5.204], [5.797, 7.177, 3.018]]}}, "run_times": ["melt and quench on a learned NEP in LAMMPS, and an anneal on PET-MAD-S 1.6, 6 runs (100 atoms): 842 to 868 s each on 4 vCPUs (AMD EPYC).", "r²SCAN+rVV10 relaxation in VASP, 6 runs (100 atoms): 907 to 1,807 s each on 16 vCPUs (AMD EPYC, Intel Xeon).", "r²SCAN response to a field in VASP, 4 runs (100 atoms): 1,344 to 3,340 s each on 16 vCPUs (AMD EPYC, Intel Xeon).", "r²SCAN+rVV10 force constants in VASP, 3 runs (100 atoms): 449 to 836 s each on 16 vCPUs (AMD EPYC, Intel Xeon).", "r²SCAN+rVV10 elastic constants in VASP, 6 runs (100 atoms): 702 to 1,166 s each on 16 vCPUs (Intel Xeon).", "HSE06 levels in VASP, 4 runs (100 atoms): 146 to 180 s each on 16 vCPUs (Intel Xeon).", "r²SCAN optical spectrum in VASP, 4 runs (100 atoms): 351 to 635 s each on 16 vCPUs (AMD EPYC, Intel Xeon)."]}